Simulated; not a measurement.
{"material": "amorphous Hf₈₃Lu₁₇ oxynitride with 50% N", "nominal_atomic_percent": {"Hf": 32.78, "Lu": 6.71, "N": 30.25, "O": 30.25}, "how_its_cells_were_made": "The learned potential PET-MAD-S 1.6 cooled 6 melts of about 102 atoms (starting temperature 4300 to 4500 K) at 96 to 290 K/ps, with its pressure corrected to DFT's, to 45% of their starting temperature, and then to 300 K in a few ps. VASP, in r²SCAN+rVV10 without spin, then relaxed each glass's atoms and volume at 0 K. Springs kept the hot anions from pairing. So fast a quench leaves more disorder than a real glass has, and the composition may really crystallise or unmix.", "cell": "Number 2 of 6. One cell's values scatter about the glass's.", "atoms_in_the_cell": {"Hf": 34, "Lu": 7, "N": 31, "O": 32}, "structure": {"method": "A learned potential's quench, last relaxed in r²SCAN+rVV10 by our DFT code.", "cubic_cell_side_angstrom": 11.029, "positions_angstrom": {"Hf": [[9.7, 9.74, 8.23], [6.28, 6.06, 9.22], [6.74, 1.96, 5.48], [7.08, 9.49, 3.51], [0.76, 7.38, 8.09], [6.12, 1.33, 0.74], [1.12, 5.84, 5.07], [3.72, 1.29, 2.91], [4.32, 6.58, 3.74], [5.76, 7.17, 1.04], [8.87, 0.85, 2.67], [3.55, 3.38, 5.23], [4.44, 10.85, 5.91], [9.77, 1.47, 10.67], [8.88, 4.2, 0.57], [0.97, 3.0, 2.68], [7.79, 9.75, 0.42], [9.79, 3.82, 4.99], [9.67, 1.96, 7.63], [6.36, 8.49, 6.35], [2.26, 8.98, 4.99], [2.83, 6.71, 10.57], [9.87, 8.86, 4.88], [4.08, 4.06, 0.96], [0.68, 6.44, 1.99], [4.7, 9.13, 9.51], [6.69, 5.19, 6.06], [1.07, 4.1, 10.51], [1.53, 10.85, 8.32], [8.68, 6.68, 3.15], [6.83, 0.12, 8.41], [8.87, 7.08, 10.63], [6.5, 3.94, 3.08], [0.76, 0.88, 5.23]], "Lu": [[0.34, 9.76, 0.19], [3.26, 9.31, 1.9], [1.34, 3.75, 7.63], [3.74, 6.71, 7.08], [2.73, 1.13, 10.95], [9.31, 5.1, 8.14], [4.44, 3.02, 8.57]], "N": [[0.13, 4.66, 3.55], [6.23, 10.66, 10.25], [2.65, 2.57, 1.57], [7.84, 8.04, 1.73], [8.27, 3.06, 6.52], [2.4, 3.0, 9.56], [5.69, 3.7, 5.0], [4.17, 8.22, 0.26], [10.6, 7.34, 3.65], [6.84, 7.75, 10.34], [1.42, 5.66, 9.15], [10.1, 6.01, 0.91], [5.2, 5.45, 2.28], [7.06, 10.93, 1.99], [4.69, 5.6, 10.55], [5.27, 2.61, 2.22], [10.72, 5.15, 6.34], [10.37, 3.23, 9.07], [8.77, 0.64, 8.97], [5.42, 6.6, 5.46], [8.9, 10.45, 4.02], [7.91, 7.92, 4.69], [8.03, 5.2, 10.05], [8.04, 2.3, 0.63], [2.16, 2.13, 4.24], [1.71, 7.47, 6.22], [6.29, 10.35, 5.24], [9.64, 10.95, 0.94], [2.13, 5.21, 0.96], [0.65, 9.22, 8.97], [10.82, 0.22, 7.15]], "O": [[2.54, 7.69, 3.41], [2.59, 4.91, 6.38], [5.43, 7.65, 8.1], [5.84, 1.62, 7.4], [3.28, 10.67, 9.4], [10.56, 1.85, 3.66], [5.24, 8.23, 2.81], [4.12, 8.73, 5.84], [7.9, 5.0, 2.05], [3.1, 2.47, 6.96], [5.21, 10.08, 7.66], [0.67, 0.66, 10.06], [7.83, 2.38, 3.78], [8.15, 5.09, 4.54], [10.75, 3.03, 0.85], [4.32, 0.21, 1.29], [4.69, 1.52, 4.81], [7.73, 9.47, 7.61], [2.33, 10.77, 6.34], [0.05, 2.58, 6.16], [10.19, 8.43, 6.8], [1.79, 10.74, 1.35], [2.96, 5.04, 4.02], [9.36, 9.06, 10.24], [4.86, 2.5, 10.6], [0.59, 10.01, 4.5], [1.45, 7.93, 0.8], [9.97, 6.92, 8.95], [2.96, 7.82, 8.81], [3.45, 10.42, 3.89], [5.28, 4.83, 7.72], [7.61, 6.23, 7.48]]}}, "density": {"method": "The volume that VASP's r²SCAN+rVV10 gave after the learned potential's quench.", "known_error": "It was 4% from the measured density (root mean square) in 45 oxide glasses and dense films.", "g_per_cm3": 10.2}, "thermal_conductivity": {"method": "Calculated by the harmonic theory of Allen and Feldman, in r²SCAN+rVV10 without spin, by our plane-wave PAW DFT code. That relaxed the cell's atoms again at its volume, to 0.003 eV/Å, and found its force constants by perturbation theory, at 500 eV and Γ. They were interpolated to 4×4×4 wavevectors, with the long-ranged forces of the Born charges. A mode's diffusivity sums its couplings to the others by the heat flux, and we gave that sum's delta function a Gaussian's standard deviation of 1.1 meV, which is four spacings of the lower half of the modes. The modes have Bose–Einstein statistics, and the structure is frozen at every temperature. Anharmonicity, the long free paths of sound waves, any electrons' heat and a film's interfaces are left out.", "known_error": "It usually reads low, and it failed its check on films. For about 55 bulk oxide glasses at room temperature, it gave a median 0.8 of the measured value, and 0.65 to 1.1 for eight in ten. About a quarter of those were measured as diffusivities, which we multiplied by our own heat capacities. For 19 oxide and nitride films the median was 0.8 too, but that range was 0.5 to 1.6, and it predicted the changes between one laboratory's films no better than assuming none. In–Zn and In–Ga–Zn oxides read 0.45 to 0.75, and no oxide of Hf or Zr could be checked. Other temperatures are nearly unchecked, and the cold values can be much lower still, as Si₃N₄'s was at 100 K.", "at_300_k_w_per_m_k": 0.832, "along_x_y_and_z_at_300_k_w_per_m_k": [0.814, 0.835, 0.846], "by_temperature_w_per_m_k": {"100 K": 0.43, "150 K": 0.575, "200 K": 0.688, "250 K": 0.772, "300 K": 0.832, "400 K": 0.907, "500 K": 0.949, "600 K": 0.974}}, "dielectric_response": {"method": "Perturbation theory in r²SCAN+rVV10 by our DFT code, on a shifted 2×2×2 mesh, with the ions' part from the harmonic modes at Γ. One soft mode can dominate that part in a cell.", "known_error": "These weren't themselves checked against measurements. In 356 oxide cells both constants were a median 2% above those of a method in VASP, whose static constant erred by about 25% against measured oxides. That one was 1.6 to 1.8 times too high for five of nine films with much La or Zr, and only 0.4 to 0.6 of the four highest measured constants, those of Nb₂O₅, SrTa₂O₆, LaLuO₃ and a bismuth borate.", "electronic_dielectric_constant": 5.96, "static_dielectric_constant": 24.7, "mean_born_charges_e": {"Hf": 4.83, "Lu": 3.76, "N": -3.3, "O": -2.76}}, "notes_on_the_results": {"remarks": ["2 of the 6 melts showed Bragg peaks at first, and ended amorphous only when cooled again, faster."]}, "run_times": ["r²SCAN+rVV10 relaxation, perturbation theory with a field and Allen–Feldman sums in our DFT code (104 atoms): 1,071 s on 16 vCPUs (AMD EPYC)."]}